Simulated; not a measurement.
{"formula": "CrMn4Co3", "space_group": "P4/mmm", "property": "orbital make-up of the electronic states", "method": {"name": "r²SCAN, with Löwdin's projections of the states", "program": "our DFT code", "known_error": "In our tests on 61 crystals, our DFT code and VASP agreed within 0.05 eV on a centre and 1 point on a share nine times in ten, but another choice of orbitals often changes a share by 10 to 60% of itself, and typically moves a centre by 0.1 eV, or by 0.3 for an early metal's d and 0.7 for a metal's p."}, "notes": ["Our DFT code projects the states on free atoms' orbitals, made orthogonal by Löwdin's method, and our own script averages over energy, so counts and shares are approximate.", "A shell's centre is the mean energy of the middle 80% of its filled states, over all its element's atoms, and its marks are the means around their 10% and 90% points. Its count includes its share of the bonds, so a formally empty shell has one too.", "Energies are from the Fermi level, and states are counted down to −12 eV, or −17 for Cr 3d. A shell may have gaps between its marks, so its centre is a mean and needn't be a level. Weight in a distant band can pull a mark far out, and the centre too.", "Densities of states are of both spins, and are converged to about 5%, except beside narrow peaks and in dips. Those at the Fermi level are averaged over about 0.1 eV, so beside a steep edge they take in its tail.", "The rest of the states lies in shells that aren't named, such as most elements' outer s, or in no orbital, as between the atoms. Most metals' empty p shells aren't projected on, so their neighbours' counts and shares take in part of that weight.", "The remaining notes are on the crystal's structure and ground state.", "r²SCAN puts the magnetic metals Cr, Fe and Co too low in energy beside many of their compounds, so one that has been made can seem unstable, most of all where that element is among its competing phases.", "r²SCAN can give a metal moments that are too large, or that the real one lacks, and can choose the wrong order.", "r²SCAN's large moments on Mn made several metals' volumes over 5% too large in our tests."], "structure": {"cell": {"a": 2.897, "c": 11.463}, "sites": [["Cr", "1a", 0, 0, 0], ["Mn", "2h", 0.5, 0.5, 0.1348], ["Mn", "2h", 0.5, 0.5, 0.3783], ["Co", "1b", 0, 0, 0.5], ["Co", "2g", 0, 0, 0.2543]], "relaxed_in": "r²SCAN", "starting_structure": "a calculated one from the Alexandria database"}, "values": {"filled_shells": {"Cr 3d": {"electrons_per_atom": 5.0, "centre_eV": -2.62, "lower_mark_eV": -4.1, "upper_mark_eV": -1.2}, "Mn 3d": {"electrons_per_atom": 5.7, "centre_eV": -2.27, "lower_mark_eV": -4.2, "upper_mark_eV": -0.7}, "Co 3d": {"electrons_per_atom": 7.9, "centre_eV": -1.79, "lower_mark_eV": -3.8, "upper_mark_eV": -0.6}}, "states_at_the_fermi_level_per_eV_per_atom": 0.56, "mean_states_per_eV_per_atom_in_ranges_from_the_fermi_level": {"−1.5 to 0 eV": 1.8, "−0.3 to 0 eV": 0.68, "0 to 0.3 eV": 0.44, "0 to 1.5 eV": 0.48}, "shares_at_the_fermi_level_percent": {"Mn 3d": 40, "Co 3d": 35, "Cr 3d": 10, "the rest": 14}, "states_at_the_fermi_level_per_eV_per_atom_of_its_element": {"Cr 3d": 0.47, "Mn 3d": 0.44, "Co 3d": 0.53}}, "ground_state": {"method": "r²SCAN", "program": "our DFT code", "energy_above_hull_meV_per_atom": 46, "magnetic_order": "ferrimagnetic"}, "notes_on_the_results": {"notes": ["Within 1.5 eV of the Fermi level the density of states, per eV and atom and averaged over about 0.1 eV, is highest (2.99) at −0.95 eV. It stays above half of that from −1.78 to −0.63 eV, which reaches beyond those 1.5 eV. Within 1.5 eV of the Fermi level it is lowest (0.24) at +0.50 eV."]}, "run_times": {"this_property": ["Our DFT code, r²SCAN single point with density of states (8 atoms, 432 k-points, 3,174-point k-mesh for the density of states, spin-polarised): 34 s on 16 vCPUs (AMD EPYC)."]}}